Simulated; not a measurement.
{"formula": "Sr2CaAu4Ga3", "space_group": "P-4m2", "property": "electric field gradients and quadrupole couplings", "method": {"name": "r²SCAN", "program": "dft", "known_error": "These runs use's own PAW data, which differ from the ground state's."}, "notes": ["The gradients are for atoms at rest. Vzz is the tensor's principal value of largest size. A coupling is the size of eQVzz/h, for the isotope's tabulated quadrupole moment Q (Stone, IAEA, INDC(NDS)-0833, 2021). A site's number counts its element's sites in the structure's order.", "Spin–orbit coupling is left out, which can move the gradients at and beside Au. In our tests it moved some heavy elements' by next to nothing, and Bi's in Bi₂Se₃ by over half."], "caution": "Some of these results are doubtful; see the notes after them.", "values": {"sites": {"Sr": {"Vzz_1e21_V_per_m2": 2.28, "asymmetry": 0.11, "isotope": "87Sr", "quadrupole_coupling_size_MHz": 16.8, "highest_NQR_line_MHz": 2.8}, "Ca": {"Vzz_1e21_V_per_m2": 2.11, "asymmetry": 0.0, "isotope": "43Ca", "quadrupole_coupling_size_MHz": 2.09, "highest_NQR_line_MHz": 0.447}, "Au1": {"Vzz_1e21_V_per_m2": 8.81, "asymmetry": 0.0, "Vzz_axis": "along c", "isotope": "197Au", "quadrupole_coupling_size_MHz": 117, "highest_NQR_line_MHz": 58.3}, "Au2": {"Vzz_1e21_V_per_m2": 6.41, "asymmetry": 0.0, "Vzz_axis": "along c", "isotope": "197Au", "quadrupole_coupling_size_MHz": 84.7, "highest_NQR_line_MHz": 42.4}, "Au3": {"Vzz_1e21_V_per_m2": 31.4, "asymmetry": 0.27, "Vzz_axis": "at right angles to c", "isotope": "197Au", "quadrupole_coupling_size_MHz": 415, "highest_NQR_line_MHz": 210}, "Ga1": {"Vzz_1e21_V_per_m2": 0.68, "asymmetry": 0.0, "isotope": "69Ga", "quadrupole_coupling_size_MHz": 2.83, "highest_NQR_line_MHz": 1.41}, "Ga2": {"Vzz_1e21_V_per_m2": -1.18, "asymmetry": 0.09, "isotope": "69Ga", "quadrupole_coupling_size_MHz": 4.87, "highest_NQR_line_MHz": 2.44}}}, "structure": {"cell": {"a": 4.546, "c": 11.228}, "sites": [["Sr", "2g", 0, 0.5, 0.274], ["Ca", "1a", 0, 0, 0], ["Au", "1c", 0.5, 0.5, 0.5], ["Au", "1d", 0, 0, 0.5], ["Au", "2g", 0, 0.5, 0.8432], ["Ga", "1b", 0.5, 0.5, 0], ["Ga", "2g", 0, 0.5, 0.6162]], "relaxed_in": "r²SCAN", "starting_structure": "a calculated one from the Alexandria database"}, "ground_state": {"method": "r²SCAN", "program": "dft", "energy_above_hull_meV_per_atom": 73, "magnetic_order": "none"}, "notes_on_the_results": {"notes": ["At Au2, a coarser mesh of k-points changes the gradient by 5%.", "By Löwdin's projections in the DFT code, Au1's d orbitals hold 9.61 electrons, and dxy + dx²−y² − (dxz + dyz)/2 − dz² is 0.00, with z along the axis of Vzz; Au2's d orbitals hold 9.61 electrons, and dxy + dx²−y² − (dxz + dyz)/2 − dz² is 0.00, with z along the axis of Vzz; Au3's d orbitals hold 9.62 electrons, and dxy + dx²−y² − (dxz + dyz)/2 − dz² is −0.02, with z along the axis of Vzz. These counts move charge from anions to cations, so they compare only between sites with like neighbours, and to about 0.03 electron. A positive imbalance makes Vzz more positive, but uneven p orbitals, which aren't counted, often outweigh it.", "The gradient at Au1, Au2 and Au3 is less sure than the known error says. Those of linear gold(I) were 11 to 38% too small, and those of square-planar gold(III) up to 1.9 mm/s off, most of all where the measured one is near zero.", "At Sr, Ca, Ga1 and Ga2, a coarser mesh of k-points may change the gradient by up to a quarter, or by 0.04 × 10²¹ V/m² where it is small."]}, "run_times": {"this_property": ["r²SCAN single point with electric field gradients (10 atoms, 1,620 k-points): 2.4 min on 4 vCPUs (Intel Xeon).", "r²SCAN single point with electric field gradients on a coarser k-mesh as a check (10 atoms, 784 k-points): 80 s on 4 vCPUs (Intel Xeon).", "r²SCAN single point (10 atoms, 384 k-points): 39 s on 4 vCPUs (AMD EPYC).", "Together these used 17 vCPU-minutes."]}}